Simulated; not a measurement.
{"step": "Al(CH3)F* → Al(CH3)* + F*", "face": "W(110)", "about": "Part of a network of reactions for the thermal atomic layer deposition of W on itself. The slab was cut from the crystal at rev-vdW-DF2's lattice (a = 3.172 Å), and is 6.7 Å thick, with its lowest 50% of atoms held. In rev-vdW-DF2's tests of this slab with Cl, CO and an adatom, a finer k-mesh than the energies' moved an energy of adsorption by up to 0.04 eV (2.1%), a wider cell (where the site was the same) by 0.010 eV (0.5%), and more held layers by 0.02 eV (0.8%), where the percentages are of those energies' mean size.", "method": "Plane-wave PAW DFT in our DFT code. rev-vdW-DF2 made the structures and vibrations, from starts that learned potentials proposed, and r²SCAN+rVV10, optB88-vdW and RPBE are single points on those structures. optB88-vdW is close kin to rev-vdW-DF2, so their agreement shows little, and RPBE has no dispersion, so it binds large fragments too weakly. A star marks what is adsorbed. Each fragment is alone in its cell on a clean face, where a film that grows is crowded and rough. Energies are electronic, with no zero-point energy unless they say so. The slab is W64, with its lowest 32 atoms held, in a cell of 1.14 nm² by 25 Å, with a dipole correction. Its k-mesh is 3×3 for structures and 3×3 for energies, which are extrapolated from a Gaussian smearing of 0.2 eV. Each energy had a search for lower electronic states. rev-vdW-DF2's also tested for a magnet, and the other methods have spin only where it found one. Wavenumbers are with the slab held still, so by the reduced mass the stretch of a bond to one of its atoms is too low, by up to about half where that atom is much the lighter. Reactants and products are each at their lowest found, and apart, from runs that aren't among those timed here. Atoms count as bonded within 1.22 times the sum of their covalent radii plus 0.1 Å, and hollows of different stacking aren't told apart.", "search": "The learned potential PET-MAD began 18 scans and 40 guesses with the bonds half made, and refined the lowest, which it also tried at 24 other places. Another learned potential climbed from 32 copies of the lowest tops. DFT tried 3 of the lowest paths, and a lower one may exist. Moves between sites and conformers are taken to be faster than the step. One calculator jumped between all these structures, which is the likely cause of any warning on its trajectory's energy.", "known_errors": ["Against 15 barriers of small molecules on Ru, Rh, Ir and NiAl, derived from measurements (three are those of functionals that match molecular beams, one of them RPBE), the mean absolute error was 0.41 eV (46% of the mean size) in rev-vdW-DF2, 0.50 (55%) in r²SCAN+rVV10, 0.35 (39%) in optB88-vdW and 0.16 (18%) in RPBE. On average rev-vdW-DF2 put the 7 from the gas 0.56 eV (77%) too low, the 5 splittings on the surface 0.29 eV (31%) too low and the 3 recombinations 0.28 eV (22%) too high. In rev-vdW-DF2, 29 differences between them of over 0.2 eV (0.87 on average) were 58% off, and 86% had the right sign. So rev-vdW-DF2 missed our pass mark (0.2 eV and 25%, with differences under 50% off and 85% right in sign). RPBE met it. Trends between faces are barely tested. No measured case had a halogen, a precursor or a large ligand, or was on Mo or a silicide.", "In all 26 whole reactions that were checked against tabulated enthalpies (of metal halides, carbonyls and RuO₄), all four methods put the way from the gaseous precursor to the film too far uphill, by a mean 1.6 to 1.9 eV a molecule (47% to 57% of the mean size). Their spread doesn't show this error, and how it's shared among the steps is unknown.", "A random 162 steps were searched again on PET-MAD alone, about three times as hard and from another seed. In rev-vdW-DF2 its top was over 0.1 eV lower (about 14% of a typical barrier) in 24, and that much higher in 11. Only 10 of the lower ones were converged saddles that lead to the products, and those were at most 0.5 eV lower.", "As a test of the program alone, VASP made r²SCAN+rVV10 single points on the same structures for 1099 steps of smaller fragments without spin. Its barriers differed from our DFT code's by a mean 0.004 eV (0.6% of their mean size), and by at most 0.03."], "outcome": "The top is a saddle that was converged on DFT's forces, with a negative curvature along its mode. DFT relaxations from its two sides gave the structures before and after it. Those could stop at 0.05 eV/Å, so either may be a shelf and no true minimum.", "top_above_the_reactants_eV": {"rev-vdW-DF2": 0.44, "r²SCAN+rVV10": 0.48, "optB88-vdW": 0.46, "RPBE": 0.42, "range": "0.06 eV, 13% of their mean size (0.04 eV without RPBE)"}, "reaction_energy_eV": {"rev-vdW-DF2": 0.21, "r²SCAN+rVV10": 0.19, "optB88-vdW": 0.25, "RPBE": 0.24, "range": "0.06 eV, 27% of their mean size (0.06 eV without RPBE)", "signs": "agree"}, "rates": {"about": "By transition-state theory, at kT/h over the highest in free energy of the top and the two sides, with no tunnelling, diffusion or count of equivalent paths. Where two fragments meet, a constant is per site, and is to be multiplied by both coverages. The adsorbate's atoms vibrate harmonically on a rigid slab, with imaginary modes and those under 50 cm⁻¹ raised to that, which understates the entropy of what is loosely bound.", "°C": [200, 300, 400], "forward": {"rev-vdW-DF2_zero_point_change_to_the_top_eV": -0.02, "rev-vdW-DF2_prefactor_over_the_top_at_300_°C_per_s": "9.3e+12", "log10_rate_constant_per_s": {"rev-vdW-DF2": [8.5, 9.3, 9.9], "r²SCAN+rVV10": [8.1, 9.0, 9.6], "optB88-vdW": [8.3, 9.1, 9.7], "RPBE": [8.7, 9.5, 10.0], "range": [0.6, 0.5, 0.4], "range_without_RPBE": [0.4, 0.3, 0.3]}}, "backward": {"rev-vdW-DF2_zero_point_change_to_the_top_eV": -0.01, "rev-vdW-DF2_prefactor_over_the_top_at_300_°C_per_s": "5.4e+12", "log10_rate_constant_per_s": {"rev-vdW-DF2": [10.4, 10.8, 11.1], "r²SCAN+rVV10": [9.7, 10.3, 10.6], "optB88-vdW": [10.6, 10.9, 11.2], "RPBE": [10.9, 11.3, 11.5], "range": [1.2, 1.0, 0.9], "range_without_RPBE": [0.9, 0.6, 0.6]}}}, "in_rev-vdW-DF2": {"apart": {"Al(CH3)F*": "Al to 4 W; F to 1 W", "Al(CH3)*": "Al to 4 W", "F*": "F to 2 W"}, "along_the_path": {"before": {"eV_against_the_top_on_the_structures_mesh": -0.32, "parting_Al1–F6_Å": 1.81, "bonded": "Al to 3 W; F to 1 W"}, "top": {"eV_against_the_top_on_the_structures_mesh": 0.0, "parting_Al1–F6_Å": 3.17, "bonded": "Al to 4 W; F to 1 W"}, "after": {"eV_against_the_top_on_the_structures_mesh": -0.15, "parting_Al1–F6_Å": 3.79, "bonded": "Al to 4 W; F to 3 W"}}, "at_the_top": {"bonds_to_the_slab_Å": {"Al1–W(s)": [2.67, 2.67, 2.9, 3.04], "F6–W(s)": [1.97]}, "own_bonds_Å": {"Al1–C2": 1.96, "C2–H3": 1.1, "C2–H4": 1.1, "C2–H5": 1.1}, "bader_charge_e": 0.07, "bader_charges_e": {"Al1": 1.44, "C2": -0.73, "H3": 0.01, "H4": 0.01, "H5": 0.03, "F6": -0.69}, "work_function_eV": {"clean": 5.02, "with_it": 4.98}, "d_band_centre_of_the_bonded_atoms_when_clean_eV": 0.0, "largest_move_of_a_slab_atom_Å": 0.19, "wavenumbers_cm-1": "27i 23i 63 66 70 115 148 228 479 626 630 638 1155 1392 1394 2941 3025 3025", "structure_Å": "Al1 0.00 0.00 2.10; C2 -0.10 0.07 4.05; H3 0.83 0.47 4.48; H4 -0.28 -0.93 4.47; H5 -0.93 0.73 4.35; F6 -2.58 1.83 1.98; W(s) -1.09 -1.23 -0.01; W(s) -1.92 1.36 0.18; W(s) 1.68 -1.19 0.05; W(s) 0.79 1.44 -0.01"}}, "run_times": ["a search for a fragment's poses with the learned potential PET-MAD (70 atoms): 450 s on 16 vCPUs (Intel Xeon).", "a search for a step's saddles with the learned potential PET-MAD (70 atoms): 444 s on 16 vCPUs (Intel Xeon).", "rev-vdW-DF2 search for a saddle and its ends in our DFT code, with the learned potential PET-MAD choosing the steps, 2 runs (70 atoms): 813 to 1,563 s each on 16 vCPUs (AMD EPYC, Intel Xeon).", "rev-vdW-DF2 relaxation of a slab in our DFT code (64 atoms): 78 s on 16 vCPUs (Intel Xeon).", "rev-vdW-DF2 single point on a slab in our DFT code, with a search for lower electronic states, 3 runs (64 to 70 atoms): 122 to 322 s each on 16 vCPUs (AMD EPYC, Intel Xeon).", "r²SCAN+rVV10 single point on a slab in our DFT code, with a search for lower electronic states, 2 runs (64 to 70 atoms): 151 to 168 s each on 16 vCPUs (AMD EPYC).", "optB88-vdW single point on a slab in our DFT code, with a search for lower electronic states, 2 runs (64 to 70 atoms): 45 to 129 s each on 16 vCPUs (AMD EPYC, Intel Xeon).", "RPBE single point on a slab in our DFT code, with a search for lower electronic states, 2 runs (64 to 70 atoms): 29 to 55 s each on 16 vCPUs (AMD EPYC, Intel Xeon).", "searches for saddles and their ends with a learned potential, and not DFT (70 atoms): 13 s on one shared H100.", "rev-vdW-DF2 force constants of an adsorbate by finite differences in our DFT code (70 atoms): 1,940 s on 16 vCPUs (AMD EPYC)."]}